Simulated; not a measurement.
{"formula": "Ca6GaGe2", "space_group": "Immm", "property": "Bader charges", "method": {"name": "r²SCAN, with Bader's analysis of the density", "program": "our DFT code", "known_error": "In our tests on over 100 crystals, our DFT code's and VASP's mean charges of an element differed by 0.01 e in the median, and by about 0.3 e at most, in perchlorates, where our DFT code's match a calculation with all the electrons."}, "notes": ["Sites are numbered by element in the order of the structure's list, and are given only where an element's atoms differ by 0.05 e or more.", "A Bader charge is not an oxidation state: in a salt it's usually smaller, and in an alloy it also counts how the atoms share the space.", "Our own script averages the atoms' charges, and gives any maximum of the density on a bond between two like atoms of a non-metal or metalloid to those atoms.", "Electrons between the atoms, as in an electride, count as an atom's unless the density has a maximum there."], "caution": "The crystal's structure or ground state is in some doubt; see the notes after the results.", "structure": {"cell": {"a": 9.824, "b": 9.945, "c": 10.785}, "sites": [["Ca", "8l", 0, 0.1917, 0.2485], ["Ca", "8m", 0.3114, 0, 0.3354], ["Ca", "8n", 0.2758, 0.1774, 0], ["Ga", "2a", 0, 0, 0], ["Ga", "2c", 0.5, 0.5, 0], ["Ge", "4g", 0, 0.3299, 0], ["Ge", "4j", 0.5, 0, 0.1184]], "relaxed_in": "r²SCAN", "starting_structure": "a calculated one from the Alexandria database"}, "values": {"mean_charges_e": {"Ca": 1.22, "Ga": -2.5, "Ge": -2.15}, "charges_of_unlike_sites_e": {"Ca1": 1.17, "Ca2": 1.23, "Ca3": 1.28, "Ga1": -2.09, "Ga2": -2.91, "Ge1": -2.2, "Ge2": -2.09}, "mean_basin_volumes_Å3": {"Ca": 18.2, "Ga": 58.0, "Ge": 42.8}, "electrons_outside_the_atoms_per_formula_unit": 0.55}, "ground_state": {"method": "r²SCAN", "program": "our DFT code", "energy_above_hull_meV_per_atom": 96, "magnetic_order": "ferromagnetic", "kind_of_order_is_decided_in_this_method": false}, "notes_on_the_results": {"notes": ["The density has maxima away from the nuclei, whose 0.55 electrons per formula unit belong to no atom.", "The basins leave out 4% of the cell, where the density is under 0.001 electrons per bohr³ or belongs to no atom.", "The remaining notes are on the crystal's structure and ground state.", "The magnetic order is undecided, since a rougher run with opposed spins, which are slight within the atomic spheres, ended near or below parallel spins and wasn't followed up. DFT often gives a metal weak moments that the real one lacks, so this one's may not be real."]}, "run_times": {"this_property": ["Our DFT code, r²SCAN single point with Bader charges (18 atoms, 192 k-points, spin-polarised): 82 s on 16 vCPUs (Intel Xeon)."]}}